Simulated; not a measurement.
{"formula": "CaZnGeO4", "space_group": "Cmcm", "property": "electronic permittivity and Born charges", "method": {"name": "HSE06 perturbation theory, with the ions held, on the structure from r²SCAN", "program": "dft", "known_error": "In our tests of HSE06 on 19 crystals without moments, the electronic permittivity was typically 2% from the measured one, and at worst 35% too low."}, "notes": ["The indices and the reflectance, at normal incidence, hold well below the gap and above the vibrations, and the polarisability is by Clausius and Mossotti's relation. A single permittivity is a mean over directions, and the single index and the reflectance follow from the mean electronic permittivity. The principal indices are listed lowest first, and the birefringence is their spread.", "Tensors have x along a and y in the plane of a and b, and a Born tensor is that of the atom at its site's listed position, with a row for each direction of the field. An element's sites are numbered in the structure's order.", "The structure's stability wasn't tested in HSE06.", "The remaining notes are on the crystal's structure and ground state.", "The gap in r²SCAN is typically 20 to 30% too narrow, by our tests."], "caution": "Some of these results are doubtful; see the notes after them.", "structure": {"cell": {"a": 6.075, "b": 9.252, "c": 6.37}, "sites": [["Ca", "4a", 0, 0, 0], ["Zn", "4c", 0, 0.3435, 0.25], ["Ge", "4c", 0, 0.6414, 0.25], ["O", "8f", 0, 0.2516, 0.5232], ["O", "8g", 0.2205, 0.5146, 0.25]], "relaxed_in": "r²SCAN", "starting_structure": "a calculated one from the Alexandria database"}, "values": {"electronic_permittivity": 3.18, "refractive_index": 1.78, "principal_refractive_indices": [1.738, 1.793, 1.821], "birefringence": 0.083, "reflectance_below_the_gap": 0.079, "electronic_polarisability_Å3_per_formula_unit": 9.0, "electronic_permittivity_tensor": [[3.02, 0, 0], [0, 3.21, 0], [0, 0, 3.32]], "born_charges_e": [{"site": "Ca", "mean": 2.51, "tensor": [[2.75, 0, 0], [0, 2.56, 0.12], [0, -0.11, 2.21]]}, {"site": "Zn", "mean": 2.07, "tensor": [[1.66, 0, 0], [0, 2.08, 0], [0, 0, 2.45]]}, {"site": "Ge", "mean": 3.1, "tensor": [[2.79, 0, 0], [0, 3.12, 0], [0, 0, 3.38]]}, {"site": "O1", "mean": -1.89, "tensor": [[-1.23, 0, 0], [0, -2.01, -0.17], [0, -0.28, -2.42]]}, {"site": "O2", "mean": -1.95, "tensor": [[-2.37, 0.19, 0], [0.19, -1.87, 0], [0, 0, -1.6]]}]}, "ground_state": {"method": "r²SCAN", "program": "dft", "energy_above_hull_meV_per_atom": 36, "magnetic_order": "none"}, "notes_on_the_results": {"notes": ["Those differ slightly, which adds to the error of any difference between the runs, and can by itself fail a check.", "The field's k-mesh was a little too coarse. So HSE06's response is corrected by two thirds of the change that r²SCAN shows from that mesh to a converged one, since HSE06's electronic permittivity changed by about that share in our tests. Uncorrected, the mean electronic permittivity is 3.16."]}, "run_times": {"this_property": ["HSE06 single point (14 atoms, 16 k-points): 11 s on 16 vCPUs (Intel Xeon).", "HSE06 DFPT permittivity and Born charges with their ground state (14 atoms, 16 k-points): 5.4 min on 16 vCPUs (Intel Xeon).", "r²SCAN DFPT permittivity and Born charges with their ground state (14 atoms, 16 k-points): 1.8 min on 4 vCPUs (Intel Xeon).", "r²SCAN DFPT permittivity and Born charges with their ground state (14 atoms, 48 k-points, further k-points of its own for the field's response): 17 s on 16 vCPUs (AMD EPYC).", "Together these used 1.7 vCPU-hours."]}}